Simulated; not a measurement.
{"formula": "FrAl2F7", "space_group": "P2/m", "property": "electric field gradients and quadrupole couplings", "method": {"name": "r²SCAN", "program": "dft", "known_error": "In our tests on 74 crystals, 83 quadrupole couplings of various elements lay typically 10% from the measured ones, and within 25% four times in five, though small ones can be far off."}, "notes": ["The gradients are for atoms at rest. Vzz is the tensor's principal value of largest size. A coupling is the size of eQVzz/h, for the isotope's tabulated quadrupole moment Q (Stone, IAEA, INDC(NDS)-0833, 2021). A site's number counts its element's sites in the structure's order.", "We haven't compared a gradient at Fr with measurement, so the known error doesn't cover it.", "The values leave out spin–orbit coupling.", "The remaining notes are on the crystal's structure and ground state.", "Nearly all the compounds of Fr from which the hull is built are copies of like elements' compounds, so a missing competing phase is likelier than usual.", "The gap of a halide in r²SCAN is typically 25 to 35% too narrow, by our tests."], "structure": {"cell": {"a": 5.819, "b": 3.673, "c": 7.378, "beta": 104.68}, "sites": [["Fr", "1a", 0, 0, 0], ["Al", "2n", 0.3149, 0.5, 0.5985], ["F", "1f", 0, 0.5, 0.5], ["F", "2m", 0.312, 0, 0.5867], ["F", "2n", 0.299, 0.5, 0.8267], ["F", "2n", 0.3586, 0.5, 0.3553]], "relaxed_in": "r²SCAN", "starting_structure": "a guess, made by putting other elements into another crystal's structure, with its cell estimated from like compounds, by learned potentials and a fit to DFT's volumes"}, "values": {"sites": {"Fr": {"Vzz_1e21_V_per_m2": -27.4, "asymmetry": 0.25}, "Al": {"Vzz_1e21_V_per_m2": -1.9, "asymmetry": 0.27, "Vzz_axis": "towards a neighbouring F", "isotope": "27Al", "quadrupole_coupling_size_MHz": 6.73, "highest_NQR_line_MHz": 1.99}, "F1": {"Vzz_1e21_V_per_m2": 12.1, "asymmetry": 0.07}, "F2": {"Vzz_1e21_V_per_m2": 12.5, "asymmetry": 0.06}, "F3": {"Vzz_1e21_V_per_m2": 6.64, "asymmetry": 0.14}, "F4": {"Vzz_1e21_V_per_m2": -6.83, "asymmetry": 0.76}}}, "ground_state": {"method": "r²SCAN", "program": "dft", "energy_above_hull_meV_per_atom": 39, "magnetic_order": "none"}, "notes_on_the_results": {"notes": ["By Löwdin's projections, Al's p orbital along the axis of Vzz holds 0.36 electrons, and the two across it 0.36 each on average. These counts move charge from anions to cations, so they compare only between sites with like neighbours, and to about 0.03 electron. In our tests an imbalance of under 0.2 electron followed the gradient poorly."]}, "run_times": {"this_property": ["r²SCAN single point with electric field gradients (10 atoms, 240 k-points): 21 s on 4 vCPUs (Intel Xeon).", "r²SCAN single point (10 atoms, 240 k-points): 38 s on 4 vCPUs (Intel Xeon).", "Together these used 3.9 vCPU-minutes."]}}